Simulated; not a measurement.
{"material": "amorphous As₁₄Te₈₆", "nominal_atomic_percent": {"As": 14.0, "Te": 86.0}, "how_its_cells_were_made": "A learned potential (a NEP) cooled 6 melts of about 100 atoms (starting temperature 1200 K) at 0.7 to 2.1 K/ps, under 0.3 GPa, and another, PET-MAD, annealed them. VASP, in r²SCAN+rVV10 without spin, then relaxed each glass's atoms and volume at 0 K. The melts were cooled under a load, which was chosen to bring six trial glasses near their measured densities. So fast a quench leaves more disorder than a real glass has, and the composition may really crystallise or unmix.", "cell": "Number 6 of 6. One cell's values scatter about the glass's.", "atoms_in_the_cell": {"As": 14, "Te": 86}, "structure": {"method": "A learned potential's quench, last relaxed in r²SCAN+rVV10 by our DFT code.", "cubic_cell_side_angstrom": 15.257, "positions_angstrom": {"As": [[10.78, 3.4, 5.19], [2.4, 3.21, 14.06], [2.39, 8.34, 0.2], [9.34, 5.07, 13.21], [13.66, 0.2, 7.01], [7.04, 1.68, 0.19], [4.03, 9.53, 6.97], [5.64, 4.92, 12.52], [4.06, 5.68, 10.74], [10.77, 9.35, 12.13], [3.87, 1.83, 10.88], [4.33, 9.85, 3.26], [10.32, 1.07, 2.1], [6.53, 11.87, 14.44]], "Te": [[2.4, 10.46, 4.99], [0.66, 0.25, 11.18], [2.17, 13.71, 3.04], [6.32, 2.68, 11.28], [0.78, 14.79, 7.95], [9.5, 3.55, 2.05], [0.97, 12.68, 12.04], [11.2, 10.07, 1.25], [10.35, 7.83, 9.92], [7.71, 0.26, 2.29], [0.23, 1.7, 13.66], [11.39, 9.71, 5.7], [5.22, 0.28, 6.42], [12.93, 12.6, 11.33], [14.93, 6.34, 10.12], [7.88, 6.84, 1.6], [8.84, 11.24, 2.36], [14.34, 12.22, 0.13], [7.39, 10.27, 12.58], [10.0, 8.02, 3.96], [6.28, 11.67, 10.43], [12.28, 2.82, 11.5], [5.12, 0.14, 14.53], [3.09, 1.78, 0.91], [0.95, 6.97, 12.46], [0.97, 2.74, 7.94], [12.4, 0.12, 10.22], [11.63, 5.8, 12.2], [9.95, 6.95, 14.97], [0.34, 8.39, 6.44], [11.9, 4.32, 0.65], [6.33, 9.08, 9.18], [7.67, 6.35, 11.61], [0.51, 7.07, 3.3], [10.5, 1.62, 13.36], [13.16, 7.03, 6.64], [3.76, 2.79, 8.4], [9.45, 11.79, 5.24], [3.65, 7.43, 2.38], [6.98, 9.44, 1.18], [14.33, 8.98, 9.09], [11.58, 3.15, 7.71], [15.22, 9.67, 2.46], [4.08, 4.49, 5.17], [13.29, 2.05, 1.4], [8.08, 2.79, 5.26], [0.18, 11.95, 7.97], [5.95, 9.06, 5.23], [13.65, 3.43, 4.32], [1.12, 14.96, 0.52], [4.95, 13.64, 2.56], [5.56, 3.64, 1.32], [10.15, 11.81, 11.57], [4.63, 7.79, 14.19], [7.46, 2.36, 8.04], [2.58, 11.0, 0.47], [10.83, 0.7, 4.65], [5.11, 2.29, 3.84], [3.81, 8.21, 11.56], [10.72, 12.46, 7.83], [7.48, 14.13, 13.47], [9.35, 4.29, 8.9], [3.06, 7.05, 7.47], [13.07, 6.26, 3.85], [1.21, 4.17, 4.69], [14.03, 9.46, 15.02], [13.42, 9.79, 11.94], [7.09, 5.48, 5.3], [9.71, 6.16, 6.04], [14.43, 0.46, 4.39], [5.96, 13.18, 5.07], [5.13, 14.69, 10.64], [0.09, 3.21, 10.5], [9.62, 15.22, 10.46], [2.26, 11.53, 9.86], [14.35, 5.85, 14.43], [8.89, 9.28, 8.03], [11.6, 12.8, 0.42], [1.81, 1.29, 4.34], [4.0, 11.86, 13.51], [12.59, 0.2, 14.43], [5.59, 6.04, 8.63], [1.26, 4.86, 0.58], [12.97, 13.07, 6.19], [9.15, 14.86, 7.77], [3.98, 13.67, 8.38]]}}, "density": {"method": "The volume that VASP's r²SCAN+rVV10 gave after the learned potential's quench.", "known_error": "It was about 4% under the measured density in 32 chalcogenide glasses and films.", "g_per_cm3": 5.62}, "thermal_conductivity": {"method": "Calculated by the harmonic theory of Allen and Feldman, in r²SCAN+rVV10 without spin, by our plane-wave PAW DFT code. That relaxed the cell's atoms again at its volume, to 0.003 eV/Å, and found its force constants by perturbation theory, at 300 eV and Γ. They were interpolated to 4×4×4 wavevectors. The long-ranged forces of the Born charges are left out in this cell, where the filled and empty levels at that k-point, which may be a defect's, lie within 0.5 eV, and the levels there are smeared by 0.05 eV. A mode's diffusivity sums its couplings to the others by the heat flux, and we gave that sum's delta function a Gaussian's standard deviation of 0.26 meV, which is four spacings of the lower half of the modes. The modes have Bose–Einstein statistics, and the structure is frozen at every temperature. Anharmonicity, the long free paths of sound waves, any electrons' heat and a film's interfaces are left out.", "known_error": "It usually reads low, and it failed its check on changes. For about 35 chalcogenide glasses and films at room temperature, it gave a median of about 0.75 of the measured value, and 0.6 to 1.15 for eight in ten. Most bulk selenides read about 0.7, as did Ge₂Sb₂Te₅, the best-measured film, while one laboratory's films and two Te-rich glasses mostly read high. It followed the changes among bulk Ge–Ga–Se glasses, but among like tellurides it did worse than assuming none. Other temperatures are unchecked, and many such glasses soften or crystallise below 600 K.", "cautions": ["Some of these results are doubtful; see the notes after them."], "at_300_k_w_per_m_k": 0.154, "along_x_y_and_z_at_300_k_w_per_m_k": [0.161, 0.166, 0.135], "by_temperature_w_per_m_k": {"100 K": 0.146, "150 K": 0.151, "200 K": 0.153, "250 K": 0.153, "300 K": 0.154, "400 K": 0.154, "500 K": 0.155, "600 K": 0.155}, "notes_on_the_results": {"cautions": ["In this cell, some interpolated modes away from Γ are imaginary, and are left out."]}}, "notes_on_the_results": {"remarks": ["2 of the 6 melts showed Bragg peaks at first, and ended amorphous only when cooled again, faster."]}, "run_times": ["r²SCAN+rVV10 relaxation, perturbation theory and Allen–Feldman sums in our DFT code (100 atoms): 4,220 s on 16 vCPUs (AMD EPYC)."]}